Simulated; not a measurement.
{"formula": "Cs4CaCd3Cl12", "space_group": "Im-3m", "property": "effective masses", "method": {"name": "r²SCAN+rVV10 without spin–orbit coupling or phonons, as the bare bands' conductivity masses, averaged over each edge's carriers at 300 K", "program": "The DFT code and BoltzTraP2 26.3.1", "known_error": "In our tests against HSE06 with spin–orbit coupling, r²SCAN's mean masses were 8% off for the electrons of 12 semiconductors and 13% off for the holes of nine, which were mostly too light."}, "notes": ["The distance to the next band is the least at one k-point, among the states within 0.1 eV of the edge.", "The calculated cell is nearly 4 copies of a smaller one. That folds the bands, so the next band can be the same one, brought from another wavevector.", "The remaining notes are on the crystal's structure and ground state.", "The gap of a halide in r²SCAN+rVV10 is typically 25 to 35% too narrow, by our tests."], "structure": {"cell": {"a": 10.507}, "sites": [["Cs", "8c", 0.25, 0.25, 0.25], ["Ca", "2a", 0, 0, 0], ["Cd", "6b", 0, 0.5, 0.5], ["Cl", "12d", 0.25, 0, 0.5], ["Cl", "12e", 0.2542, 0, 0]], "relaxed_in": "r²SCAN+rVV10", "starting_structure": "a calculated one from the Alexandria database"}, "values": {"electron_mass_mₑ": 0.38, "electron_density_of_states_mass_mₑ": 0.37, "effective_density_of_conduction_states_at_300_K_per_cm3": 5.8e+18, "distance_to_the_next_conduction_band_eV": 2.61, "hole_mass_mₑ": 0.99, "hole_density_of_states_mass_mₑ": 0.91, "effective_density_of_valence_states_at_300_K_per_cm3": 2.2e+19, "distance_to_the_next_valence_band_eV": 0.2}, "ground_state": {"method": "r²SCAN+rVV10", "program": "dft", "energy_above_hull_meV_per_atom": 0, "magnetic_order": "none"}, "run_times": {"this_property": ["r²SCAN+rVV10 single point with band energies, 5 runs (20 atoms, 3×3×3 k-mesh): from 12 s (bands at 10 k-points) to 70 s (bands at 320 k-points) on 16 vCPUs (Intel Xeon), summing to 2.8 min.", "r²SCAN+rVV10 single point with band energies (20 atoms, 3×3×3 k-mesh, bands at 8 k-points): 29 s on 4 vCPUs (Intel Xeon).", "BoltzTraP2, band interpolation and Boltzmann transport (20 atoms, 7 bands, 74 irreducible k-points): 5 s on 4 vCPUs (AMD EPYC).", "Together these used 48 vCPU-minutes."]}}